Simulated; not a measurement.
{"formula": "Ba2GaGeN", "space_group": "P2_1/m", "property": "refractive index and optical absorption", "method": {"name": "r²SCAN+rVV10 by independent particles, moved to HSE06's gap, without excitons, local fields, phonons or spin–orbit coupling", "program": "dft", "known_error": "In our tests on 54 crystals with direct gaps over 1.2 eV, it missed the refractive index measured below the gap by 3% on average, while Abbe numbers were about a quarter too high, and absorption near the edge was often only half the measured."}, "caution": "The crystal's structure or ground state is in some doubt; see the notes after the results.", "structure": {"cell": {"a": 7.246, "b": 4.183, "c": 9.266, "beta": 108.85}, "sites": [["Ba", "2e", 0.1887, 0.25, 0.3819], ["Ba", "2e", 0.2033, 0.25, 0.961], ["Ga", "2e", 0.5398, 0.25, 0.754], ["Ge", "2e", 0.6574, 0.25, 0.2969], ["N", "2e", 0.8146, 0.25, 0.828]], "relaxed_in": "r²SCAN+rVV10", "starting_structure": "a measured one from the Crystallography Open Database"}, "values": {"refractive_index_at_long_wavelengths": 3.61, "electronic_permittivity": 13.1, "refractive_index_at_589_nm": 3.36, "refractive_index_at_589_nm_by_polarisation": {"along c": 2.95, "along b": 3.94, "perpendicular to the bc plane": 3.32}, "birefringence_at_long_wavelengths": 1.211, "birefringence_at_589_nm": 0.986, "abbe_number": null, "onset_of_direct_absorption_at_1_per_μm_eV": 0.83, "onset_above_band_gap_eV": 0.45, "onset_of_direct_absorption_at_10_per_μm_eV": 1.06, "direct_absorption_at_589_nm_per_μm": 31, "efficiency_of_an_ideal_solar_cell_0.5_μm_thick_by_direct_absorption_percent": 6.6}, "ground_state": {"method": "r²SCAN+rVV10", "program": "dft", "energy_above_hull_meV_per_atom": 0, "magnetic_order": "none"}, "notes_on_the_results": {"notes": ["Every transition is moved up by 0.33 eV, which makes the least direct gap 0.80 eV, as in HSE06. The band gap in HSE06 is 0.38 eV, and without phonons nothing is absorbed between the two.", "The transition across r²SCAN+rVV10's least direct gap, at Γ, is forbidden or nearly so: its Kane energy 2|p|²/m is under 0.01 eV. The first transition at that point whose mean Kane energy is 1 eV or more lies 0.60 eV higher.", "Some polarisation reaches 1 per μm at 0.82 eV, and at 1.05 eV all of them do, a spread of 0.24 eV.", "Up to 8 eV, the mean ε₂, smoothed, has peaks of 12 at 1.4 eV, 9.7 at 2.2 eV and 8.2 at 4.0 eV.", "Light of 589 nm lies above the direct gap, so the index there is the real part of a complex one, which we haven't tested and which can change fast with the wavelength. The mean index doesn't rise from 656 nm to 486, where it is 3.18 and 2.95, so it has no Abbe number.", "Sunlight (AM1.5G) offers 67.2 mA/cm² above the band gap of 0.38 eV, of which a film 500 nm thick on a mirror, with no reflection at its front, absorbs 53.2. With only the radiative loss of a perfect absorber with that gap, a film's efficiency would be 6.6%.", "The onsets share the error of HSE06's gap. In our tests on 27 semiconductors to which it gave under 1 eV, HSE06 missed the measured gap by 0.2 eV on average.", "The remaining notes are on the crystal's structure and ground state.", "In r²SCAN+rVV10, a gap as narrow as this crystal's is often half the real one, or less."]}, "run_times": {"this_property": ["HSE06 single point with band energies, 4 runs (10 atoms, 70 k-points): from 1.9 min (bands at 2 k-points) to 3.8 min (bands at 14 k-points) on 16 vCPUs (AMD EPYC), summing to 12 min.", "r²SCAN+rVV10 single point with independent-particle optics, 2 runs (10 atoms, 120 k-points): 30 s (1 k-point for the optics, 34 empty bands) and 16 min (69 empty bands) on 4 vCPUs (AMD EPYC).", "Together these used 4.4 vCPU-hours."]}}